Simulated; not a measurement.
{"formula": "ICl", "space_group": "P2_1/c", "property": "spin–orbit splittings at the band edges", "method": {"name": "r²SCAN with spin–orbit coupling", "program": "dft", "known_error": "In our tests on 11 semiconductors with no atom heavier than tellurium, r²SCAN's split-off energies were typically 5% under the measured ones (in Carrier and Wei, arXiv:cond-mat/0403409), while its gaps are usually too narrow, and its spin splittings have had only one test against measurement (Sakano et al., arXiv:1205.3005)."}, "notes": ["The bands, and so the gap, were made self-consistent with spin–orbit coupling, with no atom moved.", "The crystal has an inversion, which with time reversal keeps every level twofold, so no band's spins are split.", "Coordinates of k are in the reciprocal axes of the conventional cell.", "The remaining notes are on the crystal's structure and ground state.", "The gap of a halide in r²SCAN+rVV10 is typically 25 to 35% too narrow, by our tests."], "caution": "The crystal's structure or ground state is in some doubt; see the notes after the results.", "structure": {"cell": {"a": 11.873, "b": 4.282, "c": 11.72, "beta": 116.43}, "sites": [["I", "4e", 0.1859, 0.1255, 0.1104], ["I", "4e", 0.2933, 0.6259, 0.8667], ["Cl", "4e", 0.091, 0.1452, 0.3835], ["Cl", "4e", 0.4679, 0.6461, 0.3455]], "relaxed_in": "r²SCAN+rVV10", "starting_structure": "a measured one from the Crystallography Open Database"}, "values": {"r²SCAN_gap_without_the_coupling_eV": 1.92, "r²SCAN_gap_with_the_coupling_eV": 1.84, "valence_top_at": "near k = (0.5, 0.08, 0)", "conduction_bottom_at": "near k = (0.56, 0, −0.44)", "valence_spin_splitting_meV": 0, "valence_spin_splitting_coefficient_α_eV_Å": 0, "conduction_spin_splitting_meV": 0, "conduction_spin_splitting_coefficient_α_eV_Å": 0}, "ground_state": {"method": "r²SCAN+rVV10", "program": "dft", "energy_above_hull_meV_per_atom": 0, "magnetic_order": "none"}, "notes_on_the_results": {"notes": ["Without the coupling, neither edge is a threefold level that lies clear of the other bands, so no split-off energy is given.", "The remaining notes are on the crystal's structure and ground state.", "Its volume ends 7% smaller than in the measured structure from which it began. The calculation leaves out thermal and zero-point expansion.", "Only estimates put some other structures of this formula higher, so one may still be lower. They rest partly on a stored DFT result in the DFT code's r²SCAN+D3, shifted by a fit to the scale of the DFT code's r²SCAN+rVV10, and partly on a structure that a learned potential relaxed, and DFT didn't."]}, "run_times": {"this_property": ["r²SCAN single point (16 atoms, 24 k-points): 13 s on 4 vCPUs (AMD EPYC).", "r²SCAN single point (16 atoms, 84 k-points): 10 s on 16 vCPUs (AMD EPYC).", "r²SCAN single point with band energies, 3 runs (16 atoms, 24 k-points): from 9 s (bands at 30 k-points) to 13 s (bands at 54 k-points) on 16 vCPUs (AMD EPYC), summing to 34 s.", "r²SCAN+SOC single point with band energies (16 atoms, 24 k-points, with a search for the band edges over many further k-points): 23 s on 16 vCPUs (AMD EPYC).", "Together these used 19 vCPU-minutes."]}}